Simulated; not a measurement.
{"material": "amorphous As₄₁Ge₂₈Te₂₄Se₇", "family": "selector and phase-change alloys", "design": {"base": "As", "second": "Ge", "second_percent": 28, "third": "Se", "third_percent": 7, "fourth": "Te", "fourth_percent": 24}, "nominal_atomic_percent": {"As": 41.0, "Ge": 28.0, "Se": 7.0, "Te": 24.0}, "method": "One cell of this glass, which learned potentials quenched from the melt and DFT then relaxed. One cell's values scatter about the glass's. The melts were cooled under a load, which was chosen to bring six trial glasses near their measured densities. So fast a quench leaves more disorder than a real glass has, and the composition may really crystallise or unmix. VASP then calculated the cells in r²SCAN+rVV10 at one k-point, without spin. A cell counts as relaxed if no force is over 0.15 eV/Å. A learned potential proposes how the ions follow a strain or a field, and directions in which it slides are pinned. That can leave one cell's modulus a fifth too high. The moduli are Voigt's averages, an upper bound. Neighbours are counted within 0.4 Å of the sum of their covalent radii but not across four-membered rings, and their means are over the atoms. The mean bond length averages each kind of bond's median. The formation energy is from the elements' crystals and molecules, whose runs had their own cutoff and k-meshes, with no correction. The electrons' responses are plain r²SCAN's. The spectrum is of independent electrons on a finer mesh, with the empty bands raised by HSE06's shift. Tauc's line is fitted where α is 100,000 to 400,000 per cm. The index is at 1550 nm, from that spectrum alone. The index leaves out the defects' absorption, below the Tauc gap or under 0.25 eV in r²SCAN. A nearly gapless cell's index can be a fifth from the others'.", "check_against_measurements": {"summary": "Against measurements on chalcogenide films and glasses, this method's mean error, and its root-mean-square error in a change, were: density 3% low and 4% (32 cases, and 1 with no value); Young's modulus 14% low and 20% (32 cases); index 7% high and 11% (18 cases); dielectric constant κ 4% high and 24% (8 cases, and 2 with no value); Tauc gap 22% low and 29% (27 cases). Over amorphous materials of all sorts, they were 1% high and 2% for 50 bond lengths, and 1% high and 13% for 53 coordination numbers. Between like materials the Tauc gap did no better than predicting no change. There were too few cases to judge dielectric constant κ. No formation energy or thermal conductivity was compared.", "properties": {"density": {"bar": "met", "least_change_taken_as_resolved": "10%"}, "Young's modulus": {"bar": "missed, with an error in a change of 20%, against a bar of 13% and 44% for predicting no change", "least_change_taken_as_resolved": "22%"}, "refractive index": {"bar": "missed, with an error in a change of 11%, against a bar of 3.5% and 22% for predicting no change", "least_change_taken_as_resolved": "13%"}, "mean bond length": {"bar": "missed, with an error in a change of 2.7% among films, against a bar of 2% and 22% for predicting no change", "least_change_taken_as_resolved": "4%"}, "mean coordination number": {"bar": "missed, with an error in a change of 13% (15% among films), against a bar of 10% and 69% for predicting no change", "least_change_taken_as_resolved": "17%"}}, "failed": {"Tauc gap, between like materials": "an error in a change of 29%, against a bar of 9% and 24% for predicting no change"}}, "atoms_in_the_cell": {"As": 40, "Ge": 27, "Se": 7, "Te": 23}, "density_g_per_cm3": 5.201, "youngs_modulus_gpa": 29.672, "mean_coordination": 2.969, "mean_bond_length_angstrom": 2.552, "formation_energy_ev_per_atom": 0.059, "refractive_index": 4.41, "tauc_gap_ev": 0.638, "bulk_modulus_gpa": 20.912, "shear_modulus_gpa": 11.742, "hse06_gap_between_levels_at_gamma_ev": 0.811, "failures": ["It gave no response to a field. Its Born charges missed their sum rule by over 0.1 e an atom, as a stalled run's can, and it is left out."], "structure_from_the_learned_potential": {"cubic_cell_side_angstrom": 13.94, "positions_angstrom": {"As": [[2.069, 11.437, 9.163], [0.603, 2.451, 0.97], [0.319, 12.009, 3.222], [3.902, 12.908, 8.45], [0.481, 13.045, 10.304], [6.427, 2.308, 9.258], [9.284, 4.544, 0.979], [1.816, 13.765, 12.258], [12.45, 1.621, 11.606], [1.659, 4.712, 9.738], [3.394, 2.172, 6.934], [4.383, 10.739, 11.581], [10.167, 0.802, 9.354], [3.773, 4.079, 8.522], [6.169, 9.257, 10.635], [12.794, 6.637, 9.854], [9.783, 12.96, 1.436], [1.757, 5.411, 5.323], [12.958, 0.591, 1.162], [7.309, 13.252, 1.232], [13.614, 9.405, 0.685], [7.33, 12.576, 10.436], [7.397, 10.62, 8.972], [9.998, 10.564, 0.991], [7.647, 0.779, 13.158], [9.072, 5.623, 12.706], [3.904, 4.948, 1.486], [11.558, 3.741, 10.683], [2.64, 1.139, 1.465], [8.095, 4.147, 9.315], [1.394, 11.09, 1.228], [3.89, 2.793, 2.793], [8.076, 9.659, 2.318], [6.627, 5.824, 12.724], [0.609, 1.437, 4.998], [4.908, 12.989, 10.702], [2.01, 5.451, 13.824], [11.208, 1.697, 13.74], [9.185, 3.462, 11.486], [9.91, 13.673, 13.003]], "Ge": [[12.522, 1.249, 3.583], [9.44, 1.583, 5.268], [5.496, 7.267, 0.566], [0.753, 2.053, 12.483], [7.839, 0.387, 8.847], [5.879, 9.86, 5.332], [12.989, 5.863, 2.609], [1.804, 13.939, 3.462], [2.447, 3.124, 4.787], [0.198, 12.66, 13.729], [10.854, 7.998, 7.091], [5.516, 5.898, 4.937], [5.659, 11.454, 7.388], [11.851, 9.678, 2.41], [2.303, 3.855, 11.952], [9.028, 7.637, 4.061], [2.205, 7.109, 10.181], [12.298, 10.367, 4.906], [7.611, 2.711, 0.742], [12.825, 0.153, 7.144], [3.728, 5.791, 6.786], [5.876, 2.286, 6.837], [12.514, 6.007, 5.115], [5.569, 3.905, 13.909], [6.618, 9.478, 0.299], [2.071, 8.513, 4.917], [1.868, 11.047, 4.901]], "Se": [[5.07, 11.269, 13.842], [11.026, 7.389, 2.168], [13.137, 8.145, 6.241], [0.251, 8.494, 10.341], [7.04, 3.845, 5.528], [7.274, 11.286, 3.877], [10.213, 5.96, 5.942]], "Te": [[7.036, 7.685, 6.351], [9.781, 9.974, 5.83], [3.17, 7.553, 12.669], [11.11, 13.311, 4.698], [12.536, 5.593, 12.28], [7.391, 5.884, 2.275], [1.044, 7.733, 2.476], [3.471, 8.068, 8.106], [4.37, 8.722, 3.515], [10.922, 3.248, 3.658], [0.682, 1.337, 9.006], [3.815, 12.805, 4.638], [8.262, 9.54, 12.246], [12.313, 11.268, 12.648], [6.401, 6.009, 10.121], [7.046, 13.624, 6.398], [4.471, 2.44, 12.127], [13.748, 4.473, 6.821], [10.913, 2.453, 7.449], [10.483, 7.913, 9.636], [0.425, 11.531, 7.09], [7.192, 1.348, 2.928], [11.182, 12.472, 8.731]]}}, "structure_relaxed_by_dft": {"cubic_cell_side_angstrom": 13.919, "positions_angstrom": {"As": [[1.97, 11.375, 9.197], [0.545, 2.469, 1.012], [0.255, 11.962, 3.244], [3.762, 12.87, 8.392], [0.46, 13.055, 10.342], [6.51, 2.407, 9.272], [9.323, 4.512, 0.928], [1.801, 13.772, 12.296], [12.413, 1.647, 11.556], [1.681, 4.76, 9.698], [3.389, 2.17, 6.944], [4.196, 10.883, 11.615], [10.151, 0.778, 9.506], [3.801, 4.111, 8.5], [5.987, 9.329, 10.681], [12.8, 6.584, 9.932], [9.889, 12.816, 1.401], [1.702, 5.401, 5.346], [12.872, 0.58, 1.167], [7.384, 13.17, 1.268], [13.562, 9.343, 0.573], [7.191, 12.559, 10.451], [7.273, 10.622, 8.976], [9.93, 10.396, 0.959], [7.61, 0.672, 13.127], [9.084, 5.724, 12.691], [3.964, 4.96, 1.46], [11.586, 3.823, 10.689], [2.624, 1.169, 1.409], [8.199, 4.225, 9.206], [1.347, 10.983, 1.261], [3.883, 2.787, 2.775], [8.007, 9.572, 2.295], [6.628, 5.896, 12.677], [0.599, 1.391, 4.997], [4.783, 13.066, 10.63], [2.039, 5.432, 13.832], [11.123, 1.693, 13.673], [9.175, 3.562, 11.423], [9.914, 13.589, 12.947]], "Ge": [[12.468, 1.235, 3.588], [9.398, 1.629, 5.327], [5.432, 7.324, 0.515], [0.729, 2.101, 12.483], [7.845, 0.413, 8.897], [5.934, 9.937, 5.257], [13.086, 5.747, 2.592], [1.772, 13.912, 3.387], [2.414, 3.119, 4.759], [0.197, 12.627, 13.759], [10.881, 7.906, 7.132], [5.516, 5.823, 4.819], [5.574, 11.447, 7.358], [11.824, 9.456, 2.34], [2.313, 3.888, 11.913], [9.025, 7.581, 4.017], [2.28, 7.153, 10.117], [12.402, 10.11, 4.822], [7.636, 2.684, 0.651], [12.829, 0.199, 7.188], [3.741, 5.798, 6.731], [5.875, 2.304, 6.88], [12.492, 5.826, 5.101], [5.605, 3.911, 13.812], [6.443, 9.632, 0.312], [2.139, 8.504, 4.957], [1.886, 11.068, 4.924]], "Se": [[4.973, 11.512, 13.82], [11.089, 7.144, 2.029], [13.156, 7.957, 6.309], [0.285, 8.504, 10.25], [7.07, 3.856, 5.574], [7.458, 11.283, 3.878], [10.191, 5.888, 5.949]], "Te": [[7.057, 7.704, 6.186], [9.899, 9.942, 5.943], [3.128, 7.616, 12.709], [11.03, 13.34, 4.751], [12.529, 5.598, 12.377], [7.459, 5.833, 2.295], [1.071, 7.722, 2.5], [3.581, 8.123, 8.038], [4.379, 8.775, 3.501], [10.872, 3.245, 3.654], [0.797, 1.336, 8.991], [3.849, 12.841, 4.514], [8.147, 9.621, 12.277], [12.365, 11.199, 12.576], [6.411, 6.064, 10.097], [7.064, 13.586, 6.459], [4.46, 2.432, 12.057], [13.74, 4.353, 6.873], [10.748, 2.52, 7.618], [10.444, 7.781, 9.681], [0.343, 11.509, 7.07], [7.207, 1.33, 2.866], [11.165, 12.47, 8.72]]}}, "run_times": ["melt and quench on a learned NEP in LAMMPS, and an anneal on PET-MAD-S 1.6, 6 runs (97 to 103 atoms): 899 to 1,317 s each on 4 vCPUs (AMD EPYC).", "r²SCAN+rVV10 relaxation in VASP, 6 runs (97 to 103 atoms): 510 to 1,717 s each on 16 vCPUs (AMD EPYC).", "r²SCAN response to a field in VASP, 3 runs (97 to 103 atoms): 1,983 to 5,047 s each on 16 vCPUs (AMD EPYC, Intel Xeon).", "r²SCAN+rVV10 force constants in VASP (97 atoms): 632 s on 16 vCPUs (AMD EPYC).", "r²SCAN+rVV10 elastic constants in VASP, 6 runs (97 to 103 atoms): 623 to 1,215 s each on 16 vCPUs (AMD EPYC, Intel Xeon).", "HSE06 levels in VASP, 4 runs (97 to 103 atoms): 201 to 217 s each on 16 vCPUs (AMD EPYC, Intel Xeon).", "r²SCAN optical spectrum in VASP, 4 runs (97 to 103 atoms): 295 to 524 s each on 16 vCPUs (AMD EPYC, Intel Xeon).", "r²SCAN response to a field in VASP, with no result: 3,492 s on 16 vCPUs (Intel Xeon)."]}